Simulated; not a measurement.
{"formula": "Zn(NH3)2(NH2)Br", "space_group": "P2_1/c", "property": "relaxed structure and formation energy", "method": {"name": "r²SCAN+rVV10", "program": "dft", "known_error": "On molecular and organic crystals with hydrogen in our tests, none with a Hubbard U, it put 14 formation energies 0.1 eV per atom below their measured enthalpies, and made volumes 5% too small, on average. Its competing phases and elements may have used any of our builds. Put on one zero, their energies agreed within 0.13 meV per atom in nine of ten, but about one magnetic run in fifty ended in another state."}, "notes": ["The hull is built from a list of measured and predicted phases of these elements, in the same method. Most of those were relaxed by a learned potential and then loosely by DFT, which in a few left the potential's cell as it was.", "The formation energy leaves out zero-point energy, which matters with so much hydrogen, and in our tests those of compounds rich in N–H bonds lay 0.06 to 0.19 eV per atom below their measured enthalpies.", "A label such as N1 counts that element's sites, in the structure's order.", "The formation energy is relative to hcp Zn, N₂ molecules, H₂ molecules and solid Br₂.", "Our list of phases has no other structure of this formula, so none was compared.", "The gap in r²SCAN+rVV10 is typically 20 to 30% too narrow, by our tests."], "structure": {"cell": {"a": 7.367, "b": 5.92, "c": 14.225, "beta": 119.25}, "sites": [["Zn", "4e", 0.1173, 0.1377, 0.2794], ["N", "4e", 0.1491, 0.6981, 0.7864], ["N", "4e", 0.2824, 0.2417, 0.4372], ["N", "4e", 0.2781, 0.246, 0.2034], ["H", "4e", 0.232, 0.7417, 0.7492], ["H", "4e", 0.2315, 0.1148, 0.9568], ["H", "4e", 0.2358, 0.7434, 0.8652], ["H", "4e", 0.2272, 0.109, 0.6592], ["H", "4e", 0.2769, 0.1151, 0.4847], ["H", "4e", 0.2692, 0.1212, 0.1516], ["H", "4e", 0.4346, 0.2349, 0.9574], ["H", "4e", 0.4313, 0.2327, 0.7591], ["Br", "4e", 0.234, 0.7534, 0.058]], "relaxed_in": "r²SCAN+rVV10", "before_relaxation": {"source": "a calculated one from the Open Quantum Materials Database", "space_group": "P2_1/c", "cell": {"a": 7.342, "b": 5.884, "c": 13.992, "beta": 117.75}, "sites": [["Zn", "4e", 0.1201, 0.1453, 0.2776], ["N", "4e", 0.147, 0.6954, 0.7827], ["N", "4e", 0.2801, 0.2479, 0.4369], ["N", "4e", 0.2941, 0.2435, 0.2034], ["H", "4e", 0.2194, 0.7393, 0.7378], ["H", "4e", 0.2269, 0.1081, 0.9577], ["H", "4e", 0.2407, 0.7428, 0.861], ["H", "4e", 0.2559, 0.1062, 0.6607], ["H", "4e", 0.274, 0.1161, 0.484], ["H", "4e", 0.2838, 0.1154, 0.1507], ["H", "4e", 0.4322, 0.2265, 0.9561], ["H", "4e", 0.4453, 0.246, 0.7624], ["Br", "4e", 0.2418, 0.7491, 0.0576]]}}, "values": {"formation_energy_eV_per_atom": -0.527, "energy_above_hull_meV_per_atom": 0, "cohesive_energy_eV_per_atom": 3.31, "band_gap_eV": 4.12, "gap_is_direct": true, "least_direct_gap_eV": 4.12, "density_g_per_cm3": 2.4, "volume_Å3_per_atom": 10.41, "magnetic_order": "none", "dimensions_of_bonding": 1, "is_polar": false, "nearest_neighbours_Å": {"N–H": 1.02, "Zn–N": 1.97, "H–Br": 2.5}, "neighbours": {"Zn": "4 N (1 at 1.97, 1 at 2.00 and 2 at 2.06 Å) [ZnN₄ tetrahedron, angles 105 to 125°]", "N1": "2 H at 1.02 Å (107° apart) and 2 Zn at 1.97 and 2.00 Å (Zn–N–Zn 114°)", "N2 and N3": "3 H at 1.02 Å and 1 Zn at 2.06 Å", "H1, H2, H4, H5, H7 and H8": "1 N at 1.02 Å, facing 1 Br at 2.50 to 2.73 Å (N–H···Br 145 to 165°)", "H3": "1 N at 1.02 Å, facing 1 Br at 2.75 Å (N–H···Br 143°)", "H6": "1 N at 1.02 Å, facing 1 Br at 2.50 Å (N–H···Br 165°)", "Br": "6 H at 2.50 to 2.60 Å"}, "shortest_distances_of_other_pairs_Å": {"Zn–Zn": 3.32}, "lowest_mixture_of_other_formulas": [{"formula": "Zn(NH3)2Br2", "space_group": "Pnma", "share_of_atoms": 0.423, "formation_energy_eV_per_atom": -0.655, "structure_is_by_analogy": true}, {"formula": "NH3", "space_group": "P2_13", "share_of_atoms": 0.308, "formation_energy_eV_per_atom": -0.365, "structure_is_from": "the Materials Project"}, {"formula": "Zn(NH2)2", "space_group": "I4_1/acd", "share_of_atoms": 0.269, "formation_energy_eV_per_atom": -0.384, "structure_is_from": "the Materials Project"}], "energy_above_that_mixture_meV_per_atom": -34}, "measured": ["Measured: density 2.28 g/cm³ (single crystal, 100 K, X-ray density, single-crystal X-ray diffraction)."], "notes_on_the_results": {"notes": ["DFT reaches this structure both by itself and after a learned potential has taken the relaxation's first steps. No distortion of lower symmetry was looked for, except any that an order of spins or orbitals brings, so the crystal may be unstable against one.", "Through its 4 N, Zn shares corners with 2 Zn (Zn–N–Zn 114°). That count leaves out Br.", "The strongest bonds, judged by their lengths, form chains and single Br atoms, and the shortest contact between those is H–Br at 2.50 Å. Between atoms other than H it is N–Br at 3.50 Å.", "The relaxed crystal is itself among the listed phases, one from OQMD.", "No moments survive from a start with parallel spins.", "The band gap is direct, at Γ."]}, "run_times": {"relaxation_and_ground_state": ["The learned potential PET-MAD, first guess at the structure, which DFT may not use (52 atoms): 22 s on 4 vCPUs (AMD EPYC).", "r²SCAN+rVV10 single point, 2 runs (52 atoms, 18 k-points, spin-polarised): 6 to 20 s each on 16 vCPUs.", "r²SCAN+rVV10 relaxation, 3 runs (52 atoms): from 10 s (18 k-points, 5 steps) to 27 s (18 k-points, 8 steps) on 16 vCPUs, summing to 47 s.", "r²SCAN+rVV10 single point with band energies, 3 runs (52 atoms, 18 k-points): from 8 s (bands at 49 k-points) to 18 s (bands at 15 k-points) on 16 vCPUs, summing to 40 s.", "Together these used 32 vCPU-minutes."]}}